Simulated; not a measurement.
{"material": "amorphous Ti₅₇Ge₃₅Ta₈ oxide", "family": "optical oxide films and glasses", "design": {"base": "Ti", "second": "Ta", "second_percent": 8, "third": "Ge", "third_percent": 35, "fourth": null, "fourth_percent": 0}, "nominal_atomic_percent": {"Ge": 11.51, "O": 67.11, "Ta": 2.63, "Ti": 18.75}, "method": "One cell of this glass, which learned potentials quenched from the melt and DFT then relaxed. One cell's values scatter about the glass's. Springs kept the hot anions from pairing. So fast a quench leaves more disorder than a real glass has, and the composition may really crystallise or unmix. VASP then calculated the cells in r²SCAN+rVV10 at one k-point, without spin. A cell counts as relaxed if no force is over 0.15 eV/Å. A learned potential proposes how the ions follow a strain or a field, and directions in which it slides are pinned. That can leave one cell's modulus a fifth too high. The moduli are Voigt's averages, an upper bound. Neighbours are counted within 1.32 times the cation's usual distance to its three nearest anions, and their means are over the cations. The mean bond length averages each kind of bond's median. The formation energy is from the elements' crystals and molecules, whose runs had their own cutoff and k-meshes, with no correction. The electrons' responses are plain r²SCAN's. The spectrum is of independent electrons on a finer mesh, with the empty bands raised by HSE06's shift. Tauc's line is fitted where α is 30,000 to 200,000 per cm, and no gap is given where it ends well below the cells' lowest transitions. The index is at 633 nm, from ε∞ in a finite field, with that spectrum's dispersion.", "check_against_measurements": {"summary": "Against measurements on dense films and bulk glasses of oxides and oxynitrides, this method's mean error, and its root-mean-square error in a change, were: density 1% low and 5% (45 cases); Young's modulus 18% low and 21% (29 cases); index 1% high and 3% (34 cases); dielectric constant κ 3% low and 37% (76 cases); Tauc gap 13% low and 23% (31 cases, and 1 with no value). Over amorphous materials of all sorts, they were 1% high and 2% for 50 bond lengths, and 1% high and 13% for 53 coordination numbers. No formation energy or thermal conductivity was compared.", "properties": {"density": {"bar": "met", "least_change_taken_as_resolved": "12%"}, "Young's modulus": {"bar": "missed, with an error in a change of 21% (23% among films), against a bar of 11% and 64% for predicting no change", "least_change_taken_as_resolved": "26%"}, "refractive index": {"bar": "missed, with an error in a change of 4.1% among films, against a bar of 3.5% and 19% for predicting no change", "least_change_taken_as_resolved": "7%"}, "dielectric constant κ": {"bar": "missed, with an error in a change of 37% (45% among films), against a bar of 15% and 90% for predicting no change", "least_change_taken_as_resolved": "57%"}, "Tauc gap": {"bar": "missed, with an error in a change of 23%, against a bar of 9% and 39% for predicting no change", "least_change_taken_as_resolved": "26%"}, "mean bond length": {"bar": "missed, with an error in a change of 2.7% among films, against a bar of 2% and 22% for predicting no change", "least_change_taken_as_resolved": "4%"}, "mean coordination number": {"bar": "missed, with an error in a change of 13% (15% among films), against a bar of 10% and 69% for predicting no change", "least_change_taken_as_resolved": "17%"}}}, "atoms_in_the_cell": {"Ge": 12, "O": 67, "Ta": 2, "Ti": 19}, "density_g_per_cm3": 4.443, "youngs_modulus_gpa": 120.162, "mean_coordination": 5.182, "mean_bond_length_angstrom": 1.89, "formation_energy_ev_per_atom": -2.704, "static_dielectric_constant": 17.816, "refractive_index": 2.146, "tauc_gap_ev": 4.282, "bulk_modulus_gpa": 102.236, "shear_modulus_gpa": 46.07, "electronic_dielectric_constant": 4.393, "hse06_gap_between_levels_at_gamma_ev": 4.114, "failures": [], "structure_from_the_learned_potential": {"cubic_cell_side_angstrom": 10.658, "positions_angstrom": {"Ge": [[9.228, 3.028, 5.476], [5.738, 0.169, 8.147], [4.064, 8.964, 6.49], [10.622, 5.06, 7.209], [9.231, 6.583, 10.313], [4.971, 7.651, 1.446], [3.835, 5.944, 9.727], [9.174, 10.572, 4.444], [0.791, 6.19, 3.473], [8.595, 10.248, 8.593], [3.399, 1.486, 6.771], [3.83, 1.997, 0.993]], "O": [[3.457, 4.119, 4.099], [7.731, 6.332, 9.478], [2.923, 0.846, 0.012], [3.335, 3.269, 6.473], [3.653, 8.844, 1.306], [3.103, 8.049, 7.579], [4.253, 1.386, 2.581], [5.327, 2.56, 0.132], [5.885, 8.066, 10.586], [5.066, 6.448, 8.615], [0.664, 8.749, 1.297], [5.733, 4.06, 7.219], [5.998, 0.251, 9.903], [8.851, 7.81, 0.884], [5.306, 4.065, 2.328], [9.729, 6.328, 6.351], [2.903, 3.453, 1.305], [10.313, 2.99, 1.324], [0.35, 10.538, 4.481], [9.225, 1.34, 5.564], [5.8, 5.268, 4.778], [7.709, 7.219, 4.548], [8.483, 10.222, 10.418], [6.798, 0.716, 1.84], [5.085, 7.932, 5.555], [9.473, 4.571, 8.501], [9.564, 0.611, 2.575], [9.716, 5.065, 0.367], [0.864, 7.778, 4.098], [6.414, 7.903, 2.529], [0.321, 0.439, 0.509], [4.352, 6.722, 2.957], [1.958, 0.229, 2.39], [0.634, 8.614, 7.088], [7.552, 5.601, 1.875], [10.202, 0.165, 8.356], [9.043, 9.0, 2.963], [7.404, 0.542, 7.687], [4.651, 5.874, 0.683], [6.597, 4.183, 9.54], [9.279, 9.136, 5.595], [2.488, 6.92, 10.032], [8.153, 8.605, 8.08], [10.416, 7.417, 9.398], [9.038, 3.596, 3.825], [2.733, 9.427, 5.251], [7.121, 6.528, 7.098], [5.746, 2.308, 4.764], [1.713, 9.486, 9.592], [0.159, 3.5, 6.306], [2.085, 0.868, 7.694], [1.17, 5.14, 4.819], [4.84, 10.128, 3.908], [2.788, 1.436, 5.047], [5.457, 9.071, 7.968], [7.686, 3.183, 1.347], [9.777, 6.028, 2.909], [8.109, 3.926, 6.442], [7.419, 0.011, 4.309], [1.019, 2.626, 3.613], [1.913, 5.741, 2.243], [0.665, 2.539, 9.413], [4.572, 0.064, 6.562], [3.582, 4.266, 9.303], [4.692, 1.7, 8.18], [1.362, 5.851, 7.804], [8.527, 2.117, 9.869]], "Ta": [[1.461, 7.73, 8.534], [9.708, 9.663, 1.23]], "Ti": [[7.065, 1.326, 0.22], [6.389, 7.655, 8.931], [0.854, 9.048, 5.341], [9.027, 4.269, 2.155], [5.746, 6.978, 4.242], [5.083, 3.418, 8.842], [2.192, 9.771, 0.755], [6.364, 4.392, 1.003], [8.243, 7.319, 2.733], [7.434, 4.907, 7.848], [1.055, 0.722, 9.174], [3.538, 4.864, 2.335], [5.009, 3.785, 5.381], [3.171, 0.163, 3.795], [8.5, 7.616, 6.303], [0.433, 1.561, 2.214], [6.028, 0.809, 3.552], [1.906, 3.462, 4.938], [9.852, 3.297, 10.027]]}}, "structure_relaxed_by_dft": {"cubic_cell_side_angstrom": 10.631, "positions_angstrom": {"Ge": [[9.203, 2.996, 5.471], [5.73, 0.176, 8.109], [4.061, 8.937, 6.484], [10.599, 5.051, 7.19], [9.192, 6.576, 10.299], [4.955, 7.633, 1.455], [3.797, 5.938, 9.704], [9.171, 10.533, 4.409], [0.792, 6.185, 3.478], [8.596, 10.238, 8.548], [3.409, 1.477, 6.726], [3.807, 1.977, 0.969]], "O": [[3.446, 4.122, 4.089], [7.682, 6.308, 9.481], [2.889, 0.84, 10.605], [3.295, 3.273, 6.449], [3.648, 8.841, 1.353], [3.086, 8.029, 7.58], [4.235, 1.341, 2.549], [5.302, 2.558, 0.124], [5.845, 8.052, 10.56], [5.052, 6.408, 8.59], [0.656, 8.716, 1.281], [5.682, 4.068, 7.193], [5.996, 0.255, 9.868], [8.812, 7.801, 0.905], [5.289, 4.036, 2.319], [9.696, 6.306, 6.318], [2.87, 3.427, 1.313], [10.285, 2.996, 1.314], [0.391, 10.51, 4.468], [9.223, 1.305, 5.564], [5.841, 5.225, 4.735], [7.683, 7.234, 4.552], [8.477, 10.187, 10.376], [6.797, 0.726, 1.83], [5.055, 7.857, 5.571], [9.452, 4.582, 8.494], [9.566, 0.623, 2.563], [9.696, 5.063, 0.385], [0.881, 7.792, 4.054], [6.402, 7.892, 2.535], [0.313, 0.451, 0.491], [4.345, 6.69, 2.966], [1.944, 0.217, 2.358], [0.586, 8.586, 7.088], [7.524, 5.592, 1.884], [10.206, 0.185, 8.329], [9.031, 8.997, 2.974], [7.396, 0.559, 7.643], [4.63, 5.853, 0.685], [6.589, 4.14, 9.498], [9.272, 9.123, 5.584], [2.476, 6.944, 10.051], [8.13, 8.587, 8.056], [10.368, 7.431, 9.392], [9.019, 3.557, 3.813], [2.734, 9.404, 5.257], [7.104, 6.514, 7.089], [5.689, 2.278, 4.763], [1.706, 9.474, 9.563], [0.163, 3.481, 6.295], [2.102, 0.842, 7.653], [1.176, 5.145, 4.833], [4.829, 10.068, 3.902], [2.797, 1.426, 5.008], [5.433, 9.042, 7.95], [7.669, 3.185, 1.319], [9.741, 6.012, 2.931], [8.076, 3.893, 6.435], [7.401, 0.019, 4.293], [1.041, 2.612, 3.598], [1.898, 5.712, 2.237], [0.711, 2.558, 9.387], [4.598, 0.067, 6.524], [3.536, 4.257, 9.291], [4.672, 1.708, 8.148], [1.366, 5.844, 7.806], [8.538, 2.117, 9.837]], "Ta": [[1.445, 7.727, 8.527], [9.68, 9.66, 1.22]], "Ti": [[7.06, 1.338, 0.213], [6.363, 7.635, 8.908], [0.852, 9.026, 5.345], [9.005, 4.258, 2.146], [5.741, 6.947, 4.244], [5.044, 3.416, 8.815], [2.176, 9.72, 0.75], [6.344, 4.395, 0.997], [8.229, 7.313, 2.737], [7.401, 4.889, 7.828], [1.092, 0.742, 9.149], [3.525, 4.845, 2.325], [4.997, 3.782, 5.358], [3.149, 0.123, 3.767], [8.482, 7.613, 6.294], [0.459, 1.576, 2.195], [6.001, 0.784, 3.541], [1.912, 3.454, 4.942], [9.859, 3.303, 9.999]]}}, "run_times": ["melt and quench on the learned potential PET-MAD-S 1.6 (with VASP's single points, to correct its pressure), 6 runs (97 to 101 atoms): 8,586 to 9,572 s each on 4 vCPUs (AMD EPYC).", "r²SCAN+rVV10 relaxation in VASP, 6 runs (97 to 101 atoms): 495 to 3,580 s each on 16 vCPUs (AMD EPYC, Intel Xeon).", "r²SCAN response to a field in VASP, 4 runs (97 to 101 atoms): 1,398 to 2,852 s each on 16 vCPUs (AMD EPYC, Intel Xeon).", "r²SCAN+rVV10 force constants in VASP, 4 runs (97 to 101 atoms): 1,308 to 1,628 s each on 16 vCPUs (AMD EPYC, Intel Xeon).", "r²SCAN+rVV10 elastic constants in VASP, 6 runs (97 to 101 atoms): 1,639 to 2,478 s each on 16 vCPUs (AMD EPYC, Intel Xeon).", "HSE06 levels in VASP, 4 runs (97 to 101 atoms): 289 to 363 s each on 16 vCPUs (AMD EPYC, Intel Xeon).", "r²SCAN optical spectrum in VASP, 4 runs (97 to 101 atoms): 628 to 1,147 s each on 16 vCPUs (AMD EPYC, Intel Xeon)."]}